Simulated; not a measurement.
{"formula": "HgVCl3", "space_group": "P-1", "property": "band gap", "method": {"name": "HSE06, without phonons or spin–orbit coupling", "program": "dft", "known_error": "In our tests HSE06 left no gap in two magnets that are measured to have one of about 1 eV or more."}, "notes": ["The calculation keeps the crystal's symmetry, so it could miss a gap that needs orbitals or charges to order, or atoms to pair.", "The remaining notes are on the crystal's structure and ground state.", "r²SCAN+U+rVV10 can choose the wrong magnetic order, or give one to a crystal that really has none.", "With a U, an order of the d orbitals can distort a crystal far more than it really does."], "caution": "The crystal's structure or ground state is in some doubt; see the notes after the results.", "values": {"band_gap_eV": 0.0, "sizes_of_the_largest_moments_within_atomic_spheres_μB": {"V": 1.91}}, "structure": {"cell": {"a": 5.76, "b": 6.039, "c": 8.765, "alpha": 80.81, "beta": 75.48, "gamma": 62.71}, "sites": [["Hg", "2i", 0.2479, 0.0002, 0.0002], ["V", "2i", 0.3382, 0.3341, 0.4994], ["Cl", "2i", 0.0587, 0.663, 0.3348], ["Cl", "2i", 0.2925, 0.6272, 0.6759], ["Cl", "2i", 0.3797, 0.0178, 0.3496]], "relaxed_in": "r²SCAN+U+rVV10 (U = 1 eV on V)", "starting_structure": "a calculated one from the Alexandria database"}, "ground_state": {"method": "r²SCAN+U+rVV10", "program": "dft", "energy_above_hull_meV_per_atom": 89, "band_gap_eV": 0.0, "band_gap_with_spin_orbit_eV": 0.0, "magnetic_order": "ferromagnetic", "kind_of_order_is_decided_in_this_method": false}, "notes_on_the_results": {"notes": ["Neither spin has a gap at the Fermi level in HSE06.", "The remaining notes are on the crystal's structure and ground state.", "The crystal's relaxation moved far from the starting structure.", "The crystal's relaxation began in space group R-3 with 10 atoms in the primitive cell, and didn't keep that symmetry.", "The magnetic order is undecided, since the lowest states are too close to rank with confidence.", "The crystal comes out as a metal with its U, which suits insulators: a U favours moments, and an order of charges or orbitals that would open a gap can be missed."]}, "run_times": {"this_property": ["HSE06 single point with band energies, 2 runs (10 atoms, 75 k-points, bands at 12 k-points, spin-polarised): 77 s to 3.0 min each on 32 vCPUs (Intel Xeon).", "PBEsol+U single point, 2 runs (10 atoms, 12 k-points, spin-polarised): 10 to 19 s each on 4 vCPUs (Intel Xeon).", "PBEsol+U search for the lowest filling of the orbitals (10 atoms, 12 k-points, spin-polarised, light settings): 3.8 min on 4 vCPUs (Intel Xeon).", "Together these used 2.6 vCPU-hours."]}}